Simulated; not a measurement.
{"formula": "MgAu2F8", "space_group": "P2_1/c", "property": "surface energy and band edges", "of": {"face": "(0 0 1)", "termination": "F, with F at 0.31 Å and Au at 1.47 Å beneath it as cut"}, "method": {"name": "r²SCAN on a slab, with HSE06 for the band edges that are marked so", "program": "dft", "known_error": "In our tests on ten faces, ionisation energies were on average 0.4 eV off in HSE06 and 0.8 in r²SCAN, and up to 1.1 and 1.7 too low (MgO), and seven faces' affinities 0.3 and 0.4 eV off on average, and up to 0.9 and 1.2; the surface energy is untested."}, "notes": ["The band edges are the crystal's own, and leave out the face's states in the gap.", "The cut isn't flat, but goes round some atoms.", "The cut breaks 6.6 Mg–F (2.01 Å) bonds per nm², for the two new faces together.", "The slab is bare and stoichiometric. A learned potential (PET-OMat) chose its cut and starting positions, from which r²SCAN relaxed it, with its middle held. A reconstruction may have been missed.", "The remaining notes are on the crystal's structure and ground state.", "In our tests on compounds of Rh, Ir, Pd, Pt or Au with oxygen or a halogen, the gap in r²SCAN was typically 30 to 50% narrower than HSE06's, which may itself be too wide.", "With spin–orbit coupling a gap in r²SCAN is usually too narrow, so it needn't be nearer the real one than the gap without."], "caution": "Some of these results are doubtful; see the notes after them.", "structure": {"cell": {"a": 5.494, "b": 5.543, "c": 10.694, "beta": 109.55}, "sites": [["Mg", "2a", 0, 0, 0], ["Au", "4e", 0.3715, 0.206, 0.3363], ["F", "4e", 0.0739, 0.0986, 0.19], ["F", "4e", 0.1671, 0.2109, 0.4553], ["F", "4e", 0.3251, 0.6866, 0.521], ["F", "4e", 0.4287, 0.6974, 0.2788]], "relaxed_in": "r²SCAN", "starting_structure": "a measured one from the Crystallography Open Database", "slab": {"atoms": 66, "thickness_A": 30.2, "surface_cell": {"a": 5.49, "b": 5.54, "gamma": 90.0}}}, "values": {"surface_energy_J_per_m2": 0.51, "ionisation_energy_eV": 9.96, "electron_affinity_eV": 7.39, "ionisation_energy_hse06_eV": 11.15, "electron_affinity_hse06_eV": 6.96, "gap_at_face_eV": 1.47, "filled_surface_states_above_valence_top_eV": 1.1, "tensile_surface_stress_averaged_over_directions_N_per_m": 0.5, "outer_atoms_move_out_from_slab_middle_A": {"F": -0.82}}, "ground_state": {"method": "r²SCAN", "program": "dft", "energy_above_hull_meV_per_atom": 0, "magnetic_order": "none"}, "notes_on_the_results": {"notes": ["Relaxing moves F atoms by up to 1.6 Å, so the values are of a face that has rearranged, and may no longer end as it was cut.", "The values leave out spin–orbit coupling, which takes the crystal's gap from 2.57 to 2.43 eV, and can move both band edges.", "Another cut of this face gives 0.43 J/m².", "The remaining notes are on the crystal's structure and ground state.", "Learned potentials relaxed some other structures of this formula and put them higher, and DFT didn't calculate them, so one may still be lower."]}, "run_times": {"this_property": ["The learned potential PET-OMat, first guess at the structure, which DFT may not use (22 atoms): 17 s on 4 vCPUs (Intel Xeon).", "The learned potential PET-OMat, screening and relaxations of candidate slabs, 3 runs (at most 128 atoms): from 94 s (1 face) to 8.4 min (14 faces) on 16 vCPUs (Intel Xeon), summing to 12 min.", "r²SCAN relaxation in a fixed cell, 8 runs (cell with vacuum): from 25 s (44 atoms, 9 k-points, 6 steps) to 73 s (110 atoms, 6 k-points, 4 steps) on 16 vCPUs (AMD EPYC), summing to 5.8 min.", "r²SCAN single point, 9 runs (cell with vacuum): from 17 s (66 atoms, 6 k-points) to 63 s (110 atoms, 8 k-points) on 16 vCPUs (AMD EPYC), summing to 4.8 min.", "r²SCAN single point, 6 runs: from 14 s (22 atoms, 40 k-points) to 44 s (44 atoms, 9 k-points, cell with vacuum) on 4 vCPUs (AMD EPYC), summing to 2.9 min.", "r²SCAN single point with band energies, 4 runs (cell with vacuum): from 73 s (66 atoms, 16 k-points, bands at 28 k-points) to 2.4 min (110 atoms, 8 k-points, bands at 22 k-points) on 16 vCPUs (AMD EPYC), summing to 6.4 min.", "r²SCAN single point with band energies, 2 runs (22 atoms, bands at 1 k-point): 11 s (24 k-points) and 14 s (36 k-points) on 4 vCPUs (AMD EPYC).", "HSE06 single point with band energies (22 atoms, 36 k-points, bands at 4 k-points): 41 s on 16 vCPUs (AMD EPYC).", "HSE06 single point, 4 runs (cell with vacuum): from 66 s (44 atoms, 9 k-points) to 2.4 min (66 atoms, 6 k-points) on 16 vCPUs (AMD EPYC), summing to 6.1 min.", "Together these used 9.9 vCPU-hours.", "These runs were for 4 cuts of its faces together."]}}